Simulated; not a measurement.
{"formula": "Cs2HgSn3S8", "space_group": "P2_12_12_1", "property": "the gap and the moments in a hybrid functional", "method": {"name": "a hybrid functional, starting from the crystal as relaxed in r²SCAN+rVV10", "program": "dft", "settings": {"hybrid": "PBE0"}, "run_in": "PBE0", "as_run": ["The DFT code calculated the crystal as relaxed in r²SCAN+rVV10, with no atom moved, in PBE0, which has 25% exact exchange at every range, with the rest of exchange and correlation from PBE."], "in_general": "Bands and any moments are made self-consistent in the hybrid from the ground state's magnetic order, with atoms held and without spin–orbit coupling. The less a crystal screens, the more exact exchange it needs. In our tests against 125 nonmagnetic solids' measured gaps, HSE06 was mostly nearer where PBE0 gave under 5 eV, which averaged 0.5 too wide. PBE0 was nearer above. Beyond 6.5 eV both fell short. The DFT code gives the levels and the moments, and our own scripts find the band edges among them."}, "notes": ["The DFT code calculated the crystal as relaxed in r²SCAN+rVV10, with no atom moved, in PBE0, which has 25% exact exchange at every range, with the rest of exchange and correlation from PBE."], "structure": {"cell": {"a": 7.676, "b": 12.216, "c": 17.966}, "sites": [["Cs", "4a", 0.2353, 0.1836, 0.1594], ["Cs", "4a", 0.2468, 0.1297, 0.5515], ["Hg", "4a", 0.0262, 0.9956, 0.3488], ["Sn", "4a", 0.0147, 0.4787, 0.653], ["Sn", "4a", 0.2318, 0.4242, 0.9845], ["Sn", "4a", 0.2364, 0.4487, 0.322], ["S", "4a", 0.0059, 0.1013, 0.7385], ["S", "4a", 0.0018, 0.614, 0.5518], ["S", "4a", 0.0246, 0.8815, 0.2283], ["S", "4a", 0.0334, 0.8687, 0.4617], ["S", "4a", 0.2305, 0.8625, 0.8528], ["S", "4a", 0.2316, 0.6282, 0.1594], ["S", "4a", 0.2365, 0.6178, 0.9506], ["S", "4a", 0.2421, 0.6422, 0.3575]], "relaxed_in": "r²SCAN+rVV10", "starting_structure": "a measured one from the Crystallography Open Database"}, "values": {"band_gap_by_PBE0_in_eV": 3.29}, "notes_on_the_results": {"notes": ["Band gap (PBE0): 3.29 eV, direct, at Γ. r²SCAN+rVV10's own gap is 1.99 eV, and direct."]}, "run_times": {"this_calculation": ["PBE0 single point with band energies (56 atoms, 4 k-points, bands at 6 k-points): 2.5 min on 32 vCPUs (AMD EPYC)."]}}